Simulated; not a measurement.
{"material": "amorphous In₂₀Ge₁₄Se₅₀S₁₆", "nominal_atomic_percent": {"Ge": 14.0, "In": 20.0, "S": 16.0, "Se": 50.0}, "how_its_cells_were_made": "A learned potential (a NEP) cooled 6 melts of about 100 atoms (starting temperature 1200 K) at 0.7 K/ps, under 0.3 GPa, and another, PET-MAD, annealed them. VASP, in r²SCAN+rVV10 without spin, then relaxed each glass's atoms and volume at 0 K. The melts were cooled under a load, which was chosen to bring six trial glasses near their measured densities. So fast a quench leaves more disorder than a real glass has, and the composition may really crystallise or unmix.", "cell": "Number 5 of 6. One cell's values scatter about the glass's.", "atoms_in_the_cell": {"Ge": 14, "In": 20, "S": 16, "Se": 50}, "structure": {"method": "A learned potential's quench, last relaxed in r²SCAN+rVV10 by our DFT code.", "cubic_cell_side_angstrom": 14.252, "positions_angstrom": {"Ge": [[12.58, 7.26, 8.23], [2.4, 8.59, 0.52], [6.58, 12.76, 0.42], [3.27, 8.88, 11.44], [1.22, 1.16, 10.82], [10.75, 5.24, 10.6], [2.32, 1.31, 0.2], [4.78, 10.7, 2.69], [14.24, 9.64, 10.17], [6.88, 5.54, 0.36], [5.24, 10.35, 9.67], [0.14, 12.5, 9.19], [9.85, 7.41, 13.31], [5.29, 3.57, 7.49]], "In": [[5.4, 0.35, 6.51], [6.47, 7.4, 3.47], [9.98, 8.89, 5.23], [8.98, 13.92, 7.29], [13.04, 7.36, 0.59], [6.33, 10.17, 6.12], [7.48, 6.51, 6.93], [7.53, 2.01, 14.16], [7.88, 12.87, 11.04], [8.7, 2.7, 8.85], [0.1, 4.24, 9.29], [2.38, 2.66, 6.71], [13.64, 3.26, 4.79], [13.3, 0.92, 1.73], [2.85, 1.44, 3.33], [13.52, 10.74, 1.49], [1.91, 10.03, 4.39], [9.72, 13.15, 1.06], [13.06, 2.91, 12.73], [13.7, 7.26, 4.44]], "S": [[3.54, 4.86, 7.28], [6.94, 4.65, 8.68], [9.46, 6.94, 11.16], [1.89, 3.25, 10.69], [4.05, 8.07, 13.37], [3.49, 8.86, 2.53], [4.75, 11.23, 7.73], [4.15, 1.95, 1.26], [1.77, 14.02, 9.1], [0.79, 10.55, 8.26], [4.57, 11.94, 0.87], [11.14, 5.93, 0.06], [1.18, 8.12, 11.29], [12.24, 8.63, 9.96], [12.88, 9.43, 13.4], [3.93, 11.53, 4.54]], "Se": [[6.99, 10.05, 3.32], [7.78, 7.74, 0.16], [13.15, 0.97, 11.09], [2.62, 0.14, 12.45], [6.22, 2.65, 5.53], [7.46, 0.11, 2.0], [13.83, 11.67, 11.31], [5.14, 5.89, 1.93], [12.39, 5.22, 3.77], [8.47, 8.97, 7.37], [10.29, 11.34, 4.23], [12.32, 8.77, 2.69], [6.23, 5.14, 12.38], [5.86, 2.82, 12.39], [9.12, 6.9, 3.65], [7.48, 10.44, 10.39], [1.9, 3.69, 4.17], [1.5, 10.69, 0.1], [1.44, 13.99, 1.79], [0.08, 11.89, 3.9], [9.87, 0.82, 13.38], [1.75, 7.74, 5.35], [0.5, 6.44, 8.03], [9.82, 3.19, 11.13], [4.32, 1.68, 8.6], [12.43, 1.13, 4.08], [0.58, 2.99, 0.44], [6.15, 13.92, 12.67], [10.68, 9.65, 13.25], [4.68, 8.02, 9.75], [3.61, 11.19, 11.21], [8.32, 11.23, 0.08], [12.3, 11.93, 5.24], [7.25, 12.9, 5.63], [1.2, 6.62, 1.01], [10.77, 12.21, 8.72], [10.47, 13.01, 10.96], [12.56, 13.64, 8.06], [10.1, 1.93, 6.85], [2.9, 0.21, 5.59], [12.35, 8.66, 6.34], [8.86, 5.16, 5.22], [14.06, 2.48, 7.36], [5.34, 7.58, 5.83], [11.27, 2.3, 0.33], [12.26, 12.88, 0.65], [8.39, 4.01, 1.27], [13.01, 5.21, 11.45], [7.33, 0.43, 9.17], [10.93, 5.52, 8.24]]}}, "density": {"method": "The volume that VASP's r²SCAN+rVV10 gave after the learned potential's quench.", "known_error": "It was about 4% under the measured density in 32 chalcogenide glasses and films.", "g_per_cm3": 4.46}, "thermal_conductivity": {"method": "Calculated by the harmonic theory of Allen and Feldman, in r²SCAN+rVV10 without spin, by our plane-wave PAW DFT code. That relaxed the cell's atoms again at its volume, to 0.003 eV/Å, and found its force constants by perturbation theory, at 300 eV and Γ. They were interpolated to 4×4×4 wavevectors, with the long-ranged forces of the Born charges. A mode's diffusivity sums its couplings to the others by the heat flux, and we gave that sum's delta function a Gaussian's standard deviation of 0.46 meV, which is four spacings of the lower half of the modes. The modes have Bose–Einstein statistics, and the structure is frozen at every temperature. Anharmonicity, the long free paths of sound waves, any electrons' heat and a film's interfaces are left out.", "known_error": "It usually reads low, and it failed its check on changes. For about 35 chalcogenide glasses and films at room temperature, it gave a median of about 0.75 of the measured value, and 0.6 to 1.15 for eight in ten. Most bulk selenides read about 0.7, as did Ge₂Sb₂Te₅, the best-measured film, while one laboratory's films and two Te-rich glasses mostly read high. It followed the changes among bulk Ge–Ga–Se glasses, but among like tellurides it did worse than assuming none. Other temperatures are unchecked, and many such glasses soften or crystallise below 600 K.", "at_300_k_w_per_m_k": 0.157, "along_x_y_and_z_at_300_k_w_per_m_k": [0.166, 0.154, 0.152], "by_temperature_w_per_m_k": {"100 K": 0.14, "150 K": 0.149, "200 K": 0.154, "250 K": 0.156, "300 K": 0.157, "400 K": 0.159, "500 K": 0.159, "600 K": 0.16}}, "dielectric_response": {"method": "Perturbation theory in r²SCAN+rVV10 by our DFT code, on one shifted k-point, with the ions' part from the harmonic modes at Γ. One soft mode can dominate that part in a cell.", "known_error": "These weren't checked against measurements, and defect levels in a quenched cell's gap can inflate them. In 99 chalcogenide cells the electronic constant was a median 6% above that of a method in VASP, and the static one 9%.", "electronic_dielectric_constant": 6.32, "static_dielectric_constant": 11.5, "mean_born_charges_e": {"Ge": 2.61, "In": 2.74, "S": -1.66, "Se": -1.29}}, "run_times": ["r²SCAN+rVV10 relaxation, perturbation theory with a field and Allen–Feldman sums in our DFT code (100 atoms): 892 s on 16 vCPUs (AMD EPYC)."]}